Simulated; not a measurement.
{"title": "A matched pair for the selective deposition of Ni: NiCp₂, with SiMe₃(NMe₂) as the inhibitor, on Cu(111) and on SiO₂", "precursor": "NiCp₂ [bis(cyclopentadienyl)nickel]", "inhibitor": "SiMe₃(NMe₂) [(dimethylamino)trimethylsilane]", "co-reactant": "H₂ [hydrogen]", "series": ["Selective deposition: NiCp₂ [bis(cyclopentadienyl)nickel], after SiMe₃(NMe₂) [(dimethylamino)trimethylsilane], on two surfaces. The first is each member in turn, and the second is amorphous SiO₂ with 4.1 OH per nm²", "Selective deposition: each precursor, after SiMe₃(NMe₂) [(dimethylamino)trimethylsilane], on two surfaces. The first is bare Cu(111), and the second is amorphous SiO₂ with 4.1 OH per nm²"], "method": "Plane-wave PAW DFT, on periodic slabs. Learned potentials quenched any glass and proposed the poses and paths, and r²SCAN+rVV10 refined the lowest, so it gives the structures, bond lengths and charges. The other functionals' energies are single points on those structures, with hybrids only where the slab has a gap. A lower pose or path may exist, and only a few sorts of first reaction were searched. On a layer those were up to three sorts at what is left of the surface, and one attack on the inhibitor.", "known_errors": "Such calculations failed our test of whether they predict a measured selectivity. A kinetic rule, which we fixed beforehand, turned their energies into a call of growth on one surface, on the other, or with no selectivity. It was right for 22 of 50 published cases (44%), where always saying “no selectivity” is right for 25. Of the 25 selective cases it got 6 and had 3 backwards, and it called 9 of the other 25 selective. Where all the functionals agreed it was right for 19 of 38. On 24 further cases it got 11, as does that same guess. This tests the slabs, the energies and that rule together, and says nothing of any one energy's accuracy. The simpler comparisons of rates that are given here weren't tested themselves, and neither they nor the methods' agreement should be read as a forecast of whether or where a film grows. Each surface is one small, ideal patch, which is taken to stay as it is. A rate is that of the most reactive site that was found, however scarce, so a face with few such sites can seem as reactive as one with many. Steps, grain boundaries, dirt, later reactions, the precursor's decomposition in the gas and the growth of nuclei are left out, so a ratio of first steps' rates isn't a film's selectivity. This method's transition states missed our check against measurements: r²SCAN+rVV10 put 18 of 19, mostly of small molecules on silicon and metals, lower against the gas than experiments do, and was off by 0.38 eV on average (76% of their mean size, or 3.7 decades in a rate at 250 °C), and rev-vdW-DF2 by 0.30 eV (59%). A second check judged r²SCAN+rVV10's mean errors by pass marks that we fixed beforehand. Its measurements are mostly of small molecules, and its desorptions mostly of weakly bound ones, near 200 K. The 55 free-energy barriers to desorption from metals were 22% off, mostly too high, which passes, but is no better than guessing one value for all (rev-vdW-DF2 was 30% off, mostly too low, and misses). Without Au and Ag r²SCAN+rVV10's error is 32%, which would miss. The 31 on bare oxides and graphite were 18% off, which passes (rev-vdW-DF2 was 29% off, and misses). The 20 prefactors of desorption were 1.5 decades off, mostly too high, which only just passes, but is no better than guessing one value for all. The 16 free-energy barriers to a first reaction on metals were 26% off, mostly too low, which misses (rev-vdW-DF2 was 26% off, mostly too low, and misses). The 14 free-energy barriers to a layer's decomposition on metals were 51% off, mostly too high, which misses, and is no better than guessing one value for all (rev-vdW-DF2 was 50% off, and misses). The worst was four times too high, in a perfect layer that left its fragments no free site, and 3 more layers gave no value. The 10 chances that a precursor reacts at a collision were 4.2 decades off, too high in 8, which misses, and is no better than guessing one value for all (rev-vdW-DF2 was 4.0 decades off, too high in 8, and misses). About half of those references are our estimates from the dose that saturates a face, whereas the calculation is for its best site. The 12 chances that H₂ or CH₄ reacts at a collision with a metal were 1.6 decades off, too high in 12, which passes (rev-vdW-DF2 was 1.0 decades off, too high in 10, and passes). The 43 full layers' densities were 27% off, which misses. On metals the outcome was right for 42 of 43 molecules that react on heating, and 18 of 27 that leave whole, which misses. Another 5 of its slowest cases hadn't ended. No rate was checked for a precursor of Mo, Ru or Hf, on a native oxide, or for any precursor on a layer. The SiO₂ slab isn't in its lowest form. The values here count from the slab as it was prepared, unless they say otherwise.", "definitions": "Energies are electronic ones, in eV, with no zero-point term. A binding energy, a top and a reaction energy count from the surface and the molecule apart, and are negative where they lie lower. A reaction's top is its highest saddle, or what stands in for one, and its products may lie higher still. Its barrier is that top above the whole molecule's bound state, as it's given. No barrier was searched between that state and the gas or a path's start, so the desorption barrier is taken as the binding's size. A reaction's values are those of the site where its path was followed, and its product may lie lower at another. A table of the fastest reaction's rates takes each method's own fastest at each temperature. But on a layer each reaction's way in from the gas was followed too, and gives the top where it's the harder step. A layer's loss counts from the intact layer, with any co-reactant apart. It's that of one of the better-held molecules, so a weaker one may go sooner, and the last ones later. A method that has no value for it is given r²SCAN+rVV10's in the fates. Those and the uptakes are a freshly dosed layer's, before any co-reactant. A star marks what is bound to the surface, and ·H a molecule or ligand that has taken up a hydrogen.", "rates": {"about": "Rates are by transition-state theory, from each named method's energies on r²SCAN+rVV10's structures, with a value for each temperature. The spread is the range of the methods' logarithms. rev-vdW-DF2 and optB88-vdW are close kin, so their agreement shows little. Gases are ideal, with their translation, rigid rotation, symmetry number and spin. Calculated vibrations are r²SCAN+rVV10's harmonic ones, of the whole molecule and of the surface's light atoms that it engages. A small imaginary one counts as real, and any under 50 cm⁻¹ is raised to that. Estimated vibrations come from a rule of ours, which turns a gas's rigid motions into soft vibrations and is fitted to calculated ones, so their prefactors are only typical ones. On 919 calculated states, most of them outside that fit, it misses the free energy's thermal part by 12% on average (about 13-fold in a rate at 280 °C), and by far more with bulky ligands, so it's shifted to match a like calculated state where there is one. For a bulky precursor that is bonded or reacting on an insulator's layer, that shift instead comes from fits of ours to how tightly its structure is held, made on about 4,000 calculated states. With each face left out in turn, they miss those states' thermal part by 5% on average (about threefold in a rate at 250 °C). They're less sure in the most crowded states, and at a top that is no saddle. Every site is taken to cover 0.2 nm², to match the calculated one, to ignore its neighbours and to trap each molecule that strikes it while it's empty. Desorption follows from that by detailed balance. “At once” marks a constant over kT/h, about 10¹³ s⁻¹, where this theory fails and no spread is given. A reaction's rate is how fast an unreacted site is converted for good, if that were its only reaction. A product can fall back until its by-product leaves, or until a further step uses it up, which is assumed to take a second. Only the time that a site spends unreacted is counted, so a rate can exceed that step's. A layer's group that leaves as a molecule counts as lost only once it's in the gas. An H atom that splits off an arriving molecule on a metal is assumed not to return. The rate includes the wait for a molecule, so it can't exceed the collisions, and methods that all reach that limit may still differ on the barrier. Tunnelling, other conformers and a weakly bound molecule's free gliding are left out, so the spread isn't the whole error. These are single steps on an ideal face, and not rates of growth.", "celsius": [150, 250, 350], "pressures_Pa": {"precursor": 10, "inhibitor": 100, "co-reactant": 100}}, "surfaces": {"Cu(111)": {"is": "bare Cu(111)", "work_function_eV": {"r²SCAN+rVV10": 4.93}}, "SiO₂": {"is": "amorphous SiO₂ with 4.1 OH per nm²", "note": "This is one patch of 1.5 nm² of one glass, whose sites differ from each other and from other patches'. It has strained small rings, and hollows about 5 Å deep.", "slab's_band_edges_from_the_vacuum_eV": {"r²SCAN+rVV10": {"highest_filled": -8.15, "lowest_empty": -1.93}, "HSE06-D3(BJ)": {"highest_filled": -9.09, "lowest_empty": -1.75}}}}, "precursor_on_the_clean_surfaces": {"SiO₂": {"cell": "1.45 nm², 101 atoms before the gas, 1×1 k-points and 540 eV", "whole_molecule": {"held_by": "no bond or hydrogen bond, going by distances", "shortest_distances_Å": {"its C to the face's H": 2.17}, "bader_charge_of_the_bound_molecule_e": 0.06, "binding_energy_eV": {"r²SCAN+rVV10": -0.85, "rev-vdW-DF2": -0.77, "optB88-vdW": -1.04, "HSE06-D3(BJ)": -0.94, "ωB97M-V": -0.88, "spread": "0.27 eV (32%)"}, "vibrations": "calculated", "desorption": {"log10_prefactor_per_second_at_250_C": 16.3, "log10_rate_constant_per_second": {"r²SCAN+rVV10": [7.5, 9.2, 10.3], "rev-vdW-DF2": [8.5, 10.0, 11.0], "optB88-vdW": [5.3, 7.4, 8.8], "HSE06-D3(BJ)": [6.5, 8.4, 9.7], "ωB97M-V": [7.2, 8.9, 10.1], "spread": [3.2, 2.6, 2.2]}}}, "fastest_reaction_by_r²SCAN+rVV10_at_250_C": {"equation": "O–H* + NiCp₂ → O–Ni(C₅H₅)* + CpH", "sort": "exchange of its C₅H₅ with the face's O–H", "lengths_at_its_top_Å": {"O–H, parting": 1.32, "H–C, forming": 1.31, "Ni–O, forming": 1.97}, "barrier_eV": {"r²SCAN+rVV10": 1.06, "rev-vdW-DF2": 1.05, "optB88-vdW": 1.04, "HSE06-D3(BJ)": 1.08, "spread": "0.04 eV (4%)"}, "reaction_energy_with_the_by_product_in_the_gas_eV": {"r²SCAN+rVV10": 0.47, "rev-vdW-DF2": 0.4, "optB88-vdW": 0.2, "HSE06-D3(BJ)": 0.28, "spread": "0.27 eV (57%)"}, "the_same_with_the_product_settled_to_a_lower_form_which_the_rates_do_not_use_eV": {"r²SCAN+rVV10": 0.27, "rev-vdW-DF2": 0.2, "optB88-vdW": -0.03, "HSE06-D3(BJ)": 0.05, "spread": "0.30 eV (111%)"}, "desorption_barrier_of_the_by_product_eV": {"r²SCAN+rVV10": 0.8, "rev-vdW-DF2": 0.71, "optB88-vdW": 0.88, "HSE06-D3(BJ)": 0.71, "spread": "0.17 eV (21%)"}, "vibrations": "calculated", "log10_prefactor_per_second_at_250_C": 12.4}}}, "inhibitor_on_the_clean_surfaces": {"Cu(111)": {"cell": "0.88 nm², 64 atoms before the gas, 4×4 k-points and 510 eV", "whole_molecule": {"held_by": "no bond or hydrogen bond, going by distances", "shortest_distances_Å": {"its N to the face's Cu": 2.36}, "its_most_stretched_bond": "Si–N, by 4%", "bader_charge_of_the_bound_molecule_e": 0.0, "binding_energy_eV": {"r²SCAN+rVV10": -0.93, "rev-vdW-DF2": -0.66, "optB88-vdW": -0.81, "spread": "0.27 eV (29%)"}, "vibrations": "calculated", "desorption": {"log10_prefactor_per_second_at_250_C": 18.0, "log10_rate_constant_per_second": {"r²SCAN+rVV10": [7.8, 9.7, 11.0], "rev-vdW-DF2": [11.0, 12.4, "at once"], "optB88-vdW": [9.2, 10.9, 12.0], "spread": [3.2, 2.7, null]}}}, "fastest_reaction_by_r²SCAN+rVV10_at_250_C": {"equation": "SiMe₃(NMe₂) → C₅H₁₄NSi* + H*, by C–H scission", "doubts": ["Some of these results are doubtful; see the notes after them."], "sort": "scission of one of its C–H bonds", "lengths_at_its_top_Å": {"C–H, parting": 2.1}, "bader_charge_of_the_gas's_atoms_at_its_end_e": -0.26, "barrier_eV": {"r²SCAN+rVV10": 0.96, "rev-vdW-DF2": 0.87, "optB88-vdW": 0.94, "spread": "0.09 eV (9%)"}, "top_eV": {"r²SCAN+rVV10": 0.03, "rev-vdW-DF2": 0.21, "optB88-vdW": 0.13, "spread": "0.18 eV"}, "reaction_energy_eV": {"r²SCAN+rVV10": -0.37, "rev-vdW-DF2": -0.09, "optB88-vdW": -0.17, "spread": "0.28 eV (76%)"}, "vibrations": "calculated", "log10_prefactor_per_second_at_250_C": 13.2, "notes_on_the_results": {"doubts": ["By r²SCAN+rVV10 at 250 °C its H could return within a second, so its rate holds only if that H is carried off."]}}, "log10_rate_of_the_fastest_reaction_per_site_per_second": {"r²SCAN+rVV10": [0.8, 0.7, 0.7], "rev-vdW-DF2": [-1.3, -1.0, -0.8], "optB88-vdW": [-0.3, -0.2, -0.1], "spread": [2.1, 1.7, 1.5]}, "other_reactions": [{"equation": "SiMe₃(NMe₂) → SiMe₃* + NMe₂*", "r²SCAN+rVV10": {"top_eV": 0.87, "reaction_energy_eV": -0.45}}]}, "SiO₂": {"cell": "1.45 nm², 101 atoms before the gas, 1×1 k-points and 540 eV", "whole_molecule": {"held_by": "1 hydrogen bond between its N and the face's H", "shortest_distances_Å": {"its N to the face's H": 1.61}, "its_most_stretched_bond": "Si–N, by 3%", "bader_charge_of_the_bound_molecule_e": 0.12, "binding_energy_eV": {"r²SCAN+rVV10": -1.08, "rev-vdW-DF2": -1.06, "optB88-vdW": -1.3, "HSE06-D3(BJ)": -1.18, "ωB97M-V": -1.06, "spread": "0.24 eV (22%)"}, "vibrations": "calculated", "desorption": {"log10_prefactor_per_second_at_250_C": 18.4, "log10_rate_constant_per_second": {"r²SCAN+rVV10": [6.5, 8.8, 10.3], "rev-vdW-DF2": [6.8, 9.0, 10.5], "optB88-vdW": [4.0, 6.7, 8.6], "HSE06-D3(BJ)": [5.4, 7.9, 9.6], "ωB97M-V": [6.9, 9.1, 10.6], "spread": [2.9, 2.4, 2.0]}}}, "fastest_reaction_by_r²SCAN+rVV10_at_250_C": {"equation": "O–H* + SiMe₃(NMe₂) → O–SiMe₃* + HNMe₂", "doubts": ["Some of these results are doubtful; see the notes after them."], "sort": "exchange of its NMe₂ with the face's O–H", "lengths_at_its_top_Å": {"O–H, parting": 2.16, "H–N, forming": 1.02, "Si–O, forming": 1.93}, "barrier_eV": {"r²SCAN+rVV10": 0.45, "rev-vdW-DF2": 0.48, "optB88-vdW": 0.43, "HSE06-D3(BJ)": 0.54, "ωB97M-V": 0.38, "spread": "0.16 eV (36%)"}, "top_eV": {"r²SCAN+rVV10": -0.64, "rev-vdW-DF2": -0.59, "optB88-vdW": -0.87, "HSE06-D3(BJ)": -0.64, "ωB97M-V": -0.68, "spread": "0.28 eV (44%)"}, "reaction_energy_with_the_by_product_in_the_gas_eV": {"r²SCAN+rVV10": -0.99, "rev-vdW-DF2": -0.92, "optB88-vdW": -1.02, "HSE06-D3(BJ)": -1.01, "ωB97M-V": -1.0, "spread": "0.10 eV (10%)"}, "desorption_barrier_of_the_by_product_eV": {"r²SCAN+rVV10": 0.51, "rev-vdW-DF2": 0.47, "optB88-vdW": 0.66, "HSE06-D3(BJ)": 0.54, "ωB97M-V": 0.54, "spread": "0.19 eV (37%)"}, "vibrations": "calculated", "log10_prefactor_per_second_at_250_C": 12.1, "notes_on_the_results": {"doubts": ["An approximate top stands in for its transition state, so its rate is rough.", "Its top is a saddle that a separate search of ours found, and wasn't converged again here."]}}, "log10_rate_of_the_fastest_reaction_per_site_per_second": {"r²SCAN+rVV10": [4.4, 3.3, 2.6], "rev-vdW-DF2": [3.8, 2.8, 2.2], "optB88-vdW": [5.2, 5.1, 4.4], "HSE06-D3(BJ)": [4.1, 3.3, 2.6], "ωB97M-V": [4.8, 3.7, 2.9], "spread": [1.4, 2.3, 2.2]}}}, "inhibitor_layers": {"Cu(111)": {"form": "a layer of SiC₅H₁₄N from SiMe₃(NMe₂), held by C–Cu bonds (SiMe₃(NMe₂) → SiC₅H₁₄N* + ½ H₂)", "height_Å": 6.2, "bonds_to_the_face": {"C–Cu": {"for_each_molecule": 1.5, "mean_Å": 2.17}, "N–Cu": {"for_each_molecule": 0.2, "mean_Å": 2.19}}, "share_of_the_face_hidden_from_above": 0.98, "widest_opening_from_above_Å": 0.5, "widest_opening_with_one_missing_Å": 5.2, "energy_of_adding_the_first_eV": {"r²SCAN+rVV10": -0.1, "rev-vdW-DF2": 0.21, "optB88-vdW": 0.15, "spread": "0.31 eV (310%)"}, "notes_on_the_results": {"doubts": ["By r²SCAN+rVV10 this form wouldn't be taken up in 100 s at 100 Pa and then stay for a second, between 100 and 300 °C, so the layer may not form.", "At 200 °C, with the inhibitor at 100 Pa and what it gives off at 0.1 Pa, this layer's free energy is about 2.2 eV a cell above that of the clean face, by r²SCAN+rVV10 and a lone molecule's thermal terms. So it would fill only with more of the inhibitor, or less of that gas."]}}, "SiO₂": {"form": "a layer of SiC₃H₉ from SiMe₃(NMe₂), held by Si–O bonds, in place of some of the face's H (SiMe₃(NMe₂) + H* → SiC₃H₉* + C₂H₇N)", "molecules_in_the_cell": 4, "molecules_per_nm2": 2.8, "height_Å": 3.1, "bonds_to_the_face": {"Si–O": {"for_each_molecule": 1.0, "mean_Å": 1.67}}, "share_of_the_face_hidden_from_above": 0.79, "widest_opening_from_above_Å": 3.2, "widest_opening_with_one_missing_Å": 5.1, "face's_protons_left_in_the_cell": {"O–H": 2}, "energy_of_adding_the_first_eV": {"r²SCAN+rVV10": -1.06, "rev-vdW-DF2": -0.97, "optB88-vdW": -1.11, "HSE06-D3(BJ)": -1.12, "ωB97M-V": -1.06, "spread": "0.15 eV (14%)"}, "loss_by_heat": {"equation": "C₃H₉OSi* + H* → C₃H₁₀OSi", "doubts": ["Some of these results are doubtful; see the notes after them."], "top_eV": {"r²SCAN+rVV10": 1.49, "rev-vdW-DF2": 1.39, "optB88-vdW": 1.46, "HSE06-D3(BJ)": 1.59, "ωB97M-V": 1.52, "spread": "0.20 eV (13%)"}, "reaction_energy_with_the_by_product_in_the_gas_eV": {"r²SCAN+rVV10": 2.16, "rev-vdW-DF2": 1.95, "optB88-vdW": 2.21, "HSE06-D3(BJ)": 2.31, "ωB97M-V": 2.17, "spread": "0.36 eV (17%)"}, "vibrations": "calculated and estimated", "log10_rate_per_molecule_per_second": {"r²SCAN+rVV10": [-5.6, -1.4, 1.1], "rev-vdW-DF2": [-3.7, -0.4, 1.9], "optB88-vdW": [-6.0, -1.5, 1.2], "HSE06-D3(BJ)": [-7.2, -2.5, 0.2], "ωB97M-V": [-5.7, -1.7, 0.8], "spread": [3.5, 2.1, 1.7]}, "notes_on_the_results": {"doubts": ["Its top has no imaginary vibration among the atoms that were moved, so it's very flat, or needs more of the face to move.", "A path with a saddle 0.28 eV lower was passed over, for its poorer product or its other stages.", "The step C₃H₉OSi* + H* → C₃H₁₀OSi uses up a cell's 2 remaining acidic H, so by itself it can take at most 2 of its 4 molecules, and only thins the layer.", "The layer is crowded, in that its weakest molecule gains 0.4 eV less than a lone one in r²SCAN+rVV10. Any one molecule's loss can relieve that, so a fast loss may only thin the layer."]}}, "loss_by_H₂": {"equation": "C₃H₉Si* + H₂ → C₃H₁₀Si + H*", "doubts": ["Some of these results are doubtful; see the notes after them."], "top_eV": {"r²SCAN+rVV10": 2.46, "rev-vdW-DF2": 2.38, "optB88-vdW": 2.44, "HSE06-D3(BJ)": 2.45, "ωB97M-V": 2.59, "spread": "0.21 eV (9%)"}, "reaction_energy_with_the_by_product_in_the_gas_eV": {"rev-vdW-DF2": 1.13, "optB88-vdW": 1.4, "HSE06-D3(BJ)": 1.21, "ωB97M-V": 1.29}, "vibrations": "calculated", "log10_rate_per_molecule_per_second": {"rev-vdW-DF2": [-24.9, -19.4, -15.7], "optB88-vdW": [-25.6, -20.0, -16.1], "HSE06-D3(BJ)": [-25.7, -16.2], "ωB97M-V": [-27.4, -21.4, -17.4]}, "notes_on_the_results": {"doubts": ["The layer is crowded, in that its weakest molecule gains 0.4 eV less than a lone one in r²SCAN+rVV10. Any one molecule's loss can relieve that, so a fast loss may only thin the layer."]}}}}, "precursor_on_a_full_layer": {"Cu(111)": "It wasn't calculated, since this layer isn't shown to stay at any of these temperatures, by any of the methods.", "SiO₂": {"note": "These take the layer as given, though r²SCAN+rVV10 doesn't show it to stay at 350 °C.", "cell": "1.45 nm², with 149 atoms in the slab and its layer, 1×1 k-points and a cutoff of 540 eV", "whole_molecule": {"held_by": "no bond or hydrogen bond, going by distances", "shortest_distances_Å": {"its H to the face's O": 2.51}, "height_of_its_Ni_above_the_undisturbed_layer's_highest_heavy_atom_Å": 1.6, "bader_charge_of_the_bound_molecule_e": 0.01, "binding_energy_eV": {"r²SCAN+rVV10": -0.55, "rev-vdW-DF2": -0.48, "optB88-vdW": -0.75, "HSE06-D3(BJ)": -0.58, "spread": "0.27 eV (49%)"}, "vibrations": "estimated", "desorption": {"log10_prefactor_per_second_at_250_C": 16.2, "log10_rate_constant_per_second": {"r²SCAN+rVV10": [11.0, 12.0, 12.7], "rev-vdW-DF2": [11.8, 12.7, "at once"], "optB88-vdW": [8.6, 10.1, 11.1], "HSE06-D3(BJ)": [10.6, 11.7, 12.4], "spread": [3.2, 2.6, null]}}}, "fastest_reaction_by_r²SCAN+rVV10_at_250_C": {"equation": "O–H* + NiCp₂ → O–Ni(C₅H₅)* + CpH", "sort": "exchange of its C₅H₅ with the face's O–H", "lengths_at_its_top_Å": {"O–H, parting": 1.25, "H–C, forming": 1.39, "Ni–O, forming": 2.09}, "barrier_eV": {"r²SCAN+rVV10": 2.77, "rev-vdW-DF2": 2.94, "optB88-vdW": 2.76, "HSE06-D3(BJ)": 2.86, "spread": "0.18 eV (6%)"}, "top_eV": {"r²SCAN+rVV10": 2.22, "rev-vdW-DF2": 2.46, "optB88-vdW": 2.02, "HSE06-D3(BJ)": 2.27, "spread": "0.44 eV (20%)"}, "reaction_energy_with_the_by_product_in_the_gas_eV": {"r²SCAN+rVV10": 1.16, "rev-vdW-DF2": 1.26, "optB88-vdW": 0.97, "HSE06-D3(BJ)": 1.09, "spread": "0.29 eV (25%)"}, "desorption_barrier_of_the_by_product_eV": "The products lie under 0.1 eV higher apart than where the path ended, which may be a strained state.", "vibrations": "estimated", "log10_prefactor_per_second_at_250_C": 10.3}, "log10_rate_of_the_fastest_reaction_per_site_per_second": {"r²SCAN+rVV10": [-27.9, -23.0, -19.5], "rev-vdW-DF2": [-30.8, -25.3, -21.5], "optB88-vdW": [-25.5, -21.0, -17.9], "HSE06-D3(BJ)": [-28.6, -23.5, -20.0], "spread": [5.3, 4.3, 3.6]}, "other_reactions": [{"equation": "O–[C₃H₉Si]* + NiCp₂ → O–Ni(C₅H₅)* + [C₃H₉Si]C₅H₅, where the inhibitor's group is in square brackets", "r²SCAN+rVV10": {"top_eV": 2.73, "reaction_energy_with_the_by_product_in_the_gas_eV": 1.83}}]}}, "precursor_on_a_layer_with_one_molecule_missing": {"Cu(111)": "It wasn't calculated, since this layer isn't shown to stay at any of these temperatures, by any of the methods.", "SiO₂": {"note": "These take the layer as given, though r²SCAN+rVV10 doesn't show it to stay at 350 °C.", "cell": "1.45 nm², with 137 atoms in the slab and its layer, 1×1 k-points and a cutoff of 540 eV", "whole_molecule": {"held_by": "no bond or hydrogen bond, going by distances", "shortest_distances_Å": {"its C to an inhibitor's H": 2.62}, "height_of_its_Ni_above_the_undisturbed_layer's_highest_heavy_atom_Å": 1.0, "bader_charge_of_the_bound_molecule_e": 0.02, "binding_energy_eV": {"r²SCAN+rVV10": -0.69, "rev-vdW-DF2": -0.63, "optB88-vdW": -0.9, "HSE06-D3(BJ)": -0.76, "ωB97M-V": -0.77, "spread": "0.27 eV (39%)"}, "vibrations": "estimated", "desorption": {"log10_prefactor_per_second_at_250_C": 16.2, "log10_rate_constant_per_second": {"r²SCAN+rVV10": [9.4, 10.7, 11.6], "rev-vdW-DF2": [10.0, 11.2, 12.0], "optB88-vdW": [6.8, 8.6, 9.8], "HSE06-D3(BJ)": [8.5, 10.0, 11.0], "ωB97M-V": [8.4, 9.9, 10.9], "spread": [3.2, 2.6, 2.2]}}}, "fastest_reaction_by_r²SCAN+rVV10_at_250_C": {"equation": "O–H* + NiCp₂ → O–Ni(C₅H₅)* + CpH", "sort": "exchange of its C₅H₅ with the face's O–H", "lengths_at_its_top_Å": {"O–H, parting": 1.35, "H–C, forming": 1.31, "Ni–O, forming": 2.03}, "barrier_eV": {"r²SCAN+rVV10": 1.25, "rev-vdW-DF2": 1.4, "optB88-vdW": 1.29, "HSE06-D3(BJ)": 1.44, "ωB97M-V": 1.35, "spread": "0.19 eV (15%)"}, "top_eV": {"r²SCAN+rVV10": 0.57, "rev-vdW-DF2": 0.77, "optB88-vdW": 0.38, "HSE06-D3(BJ)": 0.68, "ωB97M-V": 0.58, "spread": "0.39 eV (68%)"}, "reaction_energy_with_the_by_product_in_the_gas_eV": {"r²SCAN+rVV10": 0.69, "rev-vdW-DF2": 0.74, "optB88-vdW": 0.48, "HSE06-D3(BJ)": 0.63, "ωB97M-V": 0.5, "spread": "0.26 eV (38%)"}, "desorption_barrier_of_the_by_product_eV": {"r²SCAN+rVV10": 0.94, "rev-vdW-DF2": 1.05, "optB88-vdW": 1.2, "HSE06-D3(BJ)": 0.4, "ωB97M-V": 0.53, "spread": "0.80 eV (85%)"}, "vibrations": "calculated and estimated", "log10_prefactor_per_second_at_250_C": 11.7}, "log10_rate_of_the_fastest_reaction_per_site_per_second": {"r²SCAN+rVV10": [-6.9, -5.7, -4.8], "rev-vdW-DF2": [-9.3, -7.6, -6.4], "optB88-vdW": [-4.7, -3.9, -3.3], "HSE06-D3(BJ)": [-8.3, -6.8, -5.8], "ωB97M-V": [-7.0, -5.8, -4.9], "spread": [4.6, 3.7, 3.1]}, "other_reactions": [{"equation": "O–[C₃H₉Si]* + NiCp₂ → O–Ni(C₅H₅)* + [C₃H₉Si]C₅H₅, where the inhibitor's group is in square brackets", "doubts": ["Its way in between the inhibitors wasn't followed all the way from the gas, and may have a higher point.", "Some of these results are doubtful; see the notes after them."], "r²SCAN+rVV10": {"top_eV": 2.71, "reaction_energy_with_the_by_product_in_the_gas_eV": 1.85}, "notes_on_the_results": {"doubts": ["Its saddle wasn't followed down to the reactants and the products.", "Other bonds changed too, or an inhibitor was pushed up, and the energies include that."]}}]}}}